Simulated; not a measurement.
{"formula": "Cs2Hg3I8", "space_group": "Cm", "property": "relaxed structure and ground state", "method": {"name": "B3LYP", "program": "dft", "in_general": "The crystal is relaxed with density functional theory in a plane-wave PAW code, using B3LYP, a hybrid functional that was fitted to molecules, with a fifth of exact exchange, with spin. DFT starts from a learned potential's guess (PET-MAD or PET-OMat) where that lies near the starting structure, and from the starting structure too where the guess goes far. A few collinear magnetic orders are tried wherever a moment survives, and the relaxation keeps the starting symmetry unless such an order lowers it. All this is at 0 K, for perfectly ordered crystals, without zero-point energy, spin–orbit coupling, a Hubbard U or long-range dispersion forces. Here r²SCAN relaxes each crystal first and searches its magnetic orders. B3LYP then relaxes it again on a coarser k-mesh, and its energy is corrected to the usual mesh by the change that r²SCAN shows between the two. In HSE06, where we tested it, that leaves an error of about 2 meV per atom in an insulator, and up to 20 in a metal. Where both functionals give a crystal no moments and a gap of over 0.15 eV, and r²SCAN shows that the coarser mesh displaces its structure, that is corrected in the same way.", "caveats": ["Spin–orbit coupling, which is left out, may narrow this gap. In our tests on 207 iodides, pooled over methods from PBE and r²SCAN to hybrids and G₀W₀, it took 0.2 eV off the gap in the median, and up to 0.5."]}, "values": {"volume_Å3_per_atom": 59.0, "density_g_per_cm3": 4.08, "formation_energy_eV_per_atom": -0.813, "band_gap_eV": 3.1, "least_direct_gap_eV": 3.1, "magnetic_order": "none"}, "structure": {"cell": {"a": 7.887, "b": 23.378, "c": 8.893, "beta": 110.68}, "sites": [["Cs", "4b", 0, 0.1401, 0], ["Hg", "2a", 0.113, 0, 0.4849], ["Hg", "4b", 0.3211, 0.1904, 0.6325], ["I", "2a", 0.155, 0, 0.8023], ["I", "2a", 0.8474, 0, 0.1879], ["I", "4b", -0.0152, 0.3143, 0.9673], ["I", "4b", 0.4208, 0.3007, 0.5265], ["I", "4b", 0.3719, 0.0983, 0.4461]], "relaxed_in": "B3LYP", "starting_structure": "a calculated one from the Materials Project", "before_relaxation": {"space_group": "Cm", "cell": {"a": 7.494, "b": 22.362, "c": 7.89, "beta": 109.2}, "sites": [["Cs", "4b", 0, 0.1328, 0], ["Hg", "2a", 0.2146, 0, 0.5385], ["Hg", "4b", 0.3611, 0.1924, 0.6295], ["I", "2a", 0.3013, 0, 0.9017], ["I", "2a", 0.8767, 0, 0.2675], ["I", "4b", 0.0023, 0.3075, 0.9974], ["I", "4b", 0.451, 0.306, 0.4931], ["I", "4b", 0.4538, 0.0957, 0.4472]]}}, "notes_on_the_results": {"notes": ["Relaxed Cs₂Hg₃I₈: space group Cm, 13 atoms in the primitive cell, 59.00 Å³ per atom, 4.08 g/cm³", "Neighbours: Cs has 7 I at 4.05 to 4.26 Å. Hg1 has 4 I (1 at 2.72, 1 at 2.73 and 2 at 3.17 Å, the nearest two 141° apart) [HgI₄, with angles of 93, 101, 105 and 141°]. Hg2 has 4 I at 2.80 to 2.97 Å [HgI₄ tetrahedron, angles 102 to 119°]. I1 and I2 have 1 Hg at 2.72 to 2.73 Å and 2 Cs at 4.05 to 4.10 Å. I3 has 1 Hg at 2.80 Å and 3 Cs (2 at 4.08 and 1 at 4.11 Å). I4 has 2 Hg at 2.95 and 2.97 Å (109° apart) and 1 Cs at 4.26 Å. I5 has 2 Hg at 2.83 and 3.17 Å (105° apart) and 1 Cs at 4.13 Å.", "Formation energy: −0.813 eV per atom, from bcc Cs (space group Im-3m), solid Hg (space group R-3m) and solid I₂ (space group Cmce).", "Magnetism: no moments.", "r²SCAN had relaxed the crystal to 48.23 Å³ per atom.", "Band gap (B3LYP): 3.10 eV, direct, at Γ. Spin–orbit coupling, which is left out, may narrow this gap. In our tests on 207 iodides, pooled over methods from PBE and r²SCAN to hybrids and G₀W₀, it took 0.2 eV off the gap in the median, and up to 0.5. On this structure r²SCAN's gap is 2.26 eV, and direct."]}, "run_times": {"this_calculation": ["r²SCAN single point, 2 runs (13 atoms): 15 s (12 k-points) and 56 s (15 k-points, spin-polarised) on 4 vCPUs.", "r²SCAN single point (13 atoms, 60 k-points): 17 s on 16 vCPUs (AMD EPYC).", "r²SCAN relaxation, 2 runs (13 atoms): 15 s (15 k-points, 7 steps) and 24 s (60 k-points, 2 steps) on 16 vCPUs.", "B3LYP relaxation (13 atoms, 10 k-points, 9 steps): 5.8 min on 16 vCPUs (Intel Xeon).", "B3LYP relaxation (13 atoms, 12 k-points, 2 steps): 40 s on 32 vCPUs (AMD EPYC).", "r²SCAN single point with band energies (13 atoms, 12 k-points, bands at 62 k-points): 21 s on 16 vCPUs (AMD EPYC).", "r²SCAN single point with band energies (13 atoms, 12 k-points, bands at 5 k-points): 23 s on 4 vCPUs (AMD EPYC).", "B3LYP single point (13 atoms, 12 k-points): 16 s on 32 vCPUs (AMD EPYC).", "Together these used 2.5 vCPU-hours."]}}